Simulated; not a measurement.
{"conductor": "Ir (fcc)", "space_group": "Fm-3m (225)", "shape": "a free-standing (111) film", "atoms_in_the_bare_cut's_repeat": "Ir8", "cover_on_the_upper_face": "F", "nominal_thickness_nm_at_r²SCAN's_lattice": 1.78, "series": ["The (111) films of Ir (fcc), with F on the upper face", "Covers on the 1.78 nm (111) film of Ir (fcc)"], "about": "The ballistic conductance counts the channels that are open along the current, with the atoms at rest. It's the most that this perfect periodic structure could pass, with ideal contacts, and isn't a resistivity: a real line conducts far less once it's longer than a mean free path, and roughness can scatter its surface's states most.", "method": "Plane-wave PAW DFT in VASP, in r²SCAN, PBEsol, RPBE and PBEsol+SOC, at 450 eV, with the datasets F and Ir, about 13 Å of vacuum and no dipole correction. The structure is r²SCAN's, and in PBEsol and RPBE it's scaled evenly to that method's own bulk volume, without being relaxed again. PBEsol+SOC adds spin–orbit coupling to PBEsol's converged potential, without further self-consistency. The self-consistent run, which gives the work function, has a Gaussian smearing of 0.06 eV, and k-points that span 60 Å or more. In its fixed potential we took the bands and their slopes at 170 k-points in r²SCAN. Our own script then continued each level linearly across its cell of that mesh, found the chemical potential at 300 K, and averaged the number of open channels over the electrons' energies. The bulk's values are calculated likewise, along the same direction. The nominal thickness is that of a layer that holds the conductor's atoms at the bulk's mean volume for an atom. The adsorption energy is over the bare film and half of a molecule of F2, at 0 K and with no zero-point energy, so a negative one binds. 1 fΩ m² is 10⁻¹⁵ Ω m², and one quantum is 77.5 µS.", "structure_found_by": "It's a flat cut through the crystal. It keeps r²SCAN's bulk lattice along its plane, in the shortest repeat. PBEsol relaxed all its atoms, both as cut and from a shaken start with no symmetry. The shaken one ended no lower, to within 5 meV, so r²SCAN then relaxed the other. Longer repeats and other packings weren't searched, so it needn't be the lowest form, and a real film might reconstruct or break up. One F atom in each 2 of those repeats was then set on the upper face at 6 places in turn, and the whole film was shaken and relaxed in PBEsol. Those ended up to 0.18 eV apart, and r²SCAN relaxed the lowest, in any symmetry that it nearly had and that cost it no energy. It did the same for the next that was over 0.02 eV higher, and this is the lower of the two. Other coverages, other orders and starts beneath the face weren't tried. The cover has one atom in every 2 repeats of the bare film, or 7.8 per nm². It's perfectly ordered, so it changes the bands but scatters nothing. Its atoms lie 2.7 Å apart, in rows that are 4.7 Å apart and run at 60° to [10-1] and 30° to [1-21]. r²SCAN's relaxation has 0.1 eV of smearing, and k-points that span 40 Å or more. With those it also tried a start with parallel moments and one with mixed signs. No moment of 0.1 μB stayed that lowers the cell by 3 meV, so the final runs start with no spin.", "tests": "Our sums gave free electrons' exact conductance within 1% in one, two and three dimensions, but they can miscount at a node or a small gap, usually upwards, unless the mesh there is very fine. Several metals' bulk conductances are within about 1% of those that a second code, our DFT code, gave by another method, and CoSi's and CuAl2's within 3%. A finer mesh moved most tested bulks' by at most about 1%. In seven films, of Cu, Ru, Mo, NiAl, MoP, CoSi and NbAs, a cutoff of 600 eV, 5 Å more vacuum, denser k-points or a finer mesh for the bands moved r²SCAN's conductance by at most 1.1%, its excess energy by 0.4% and its work function by 0.03 eV (0.7%). ", "lab_check": "The conductance hasn't been checked against measurements. The work functions missed our check, on 24 clean faces of ten elements, in films of 1.5 nm or more, against Derry, Kern and Worth's recommended values (as arXiv:1902.07811 quotes them). On average r²SCAN's were 0.28 eV (5.9%) off, PBEsol's 0.20 eV (4.2%) and RPBE's 0.41 eV (8.7%), mostly too low, where our mark was 5%. Their changes between faces were 38 to 43% off, against a mark of 35%, though about 89% had the right sign.", "results": {"r²SCAN": {"ballistic_conductance_along": {"[10-1]": {"in_quanta_of_2e2_over_h_per_nm_of_width": 32.6, "per_area_of_the_cross_section_per_fOhm_m2": 1.42, "the_bulk's_per_fOhm_m2": 2.01, "over_the_bulk's": 0.709, "over_the_bare_film's": 0.818, "quanta_with_the_chemical_potential_shifted_by_eV": {"-0.2": 34.0, "-0.1": 33.5, "+0.1": 32.3, "+0.2": 33.1}, "conductivity_over_the_bulk's_if_all_states_had_one_lifetime": 0.522}, "[1-21]": {"in_quanta_of_2e2_over_h_per_nm_of_width": 33.9, "per_area_of_the_cross_section_per_fOhm_m2": 1.47, "the_bulk's_per_fOhm_m2": 1.99, "over_the_bulk's": 0.742, "over_the_bare_film's": 0.877, "quanta_with_the_chemical_potential_shifted_by_eV": {"-0.2": 35.6, "-0.1": 35.0, "+0.1": 34.0, "+0.2": 34.8}, "conductivity_over_the_bulk's_if_all_states_had_one_lifetime": 0.578}}, "density_of_states_at_the_chemical_potential_per_eV_and_atom_of_the_conductor": 0.869, "the_bulk's_density_of_states": 0.876, "mean_of_the_two_faces'_work_functions_eV": 6.55, "adsorption_energy_eV_per_atom": -2.47}, "PBEsol": {"lengths_scaled_by": 0.9951, "ballistic_conductance_along": {"[10-1]": {"in_quanta_of_2e2_over_h_per_nm_of_width": 32.3, "per_area_of_the_cross_section_per_fOhm_m2": 1.42, "the_bulk's_per_fOhm_m2": 2.04, "over_the_bulk's": 0.692, "over_the_bare_film's": 0.815, "quanta_with_the_chemical_potential_shifted_by_eV": {"-0.2": 34.5, "-0.1": 33.6, "+0.1": 32.5, "+0.2": 33.1}, "conductivity_over_the_bulk's_if_all_states_had_one_lifetime": 0.512}, "[1-21]": {"in_quanta_of_2e2_over_h_per_nm_of_width": 33.7, "per_area_of_the_cross_section_per_fOhm_m2": 1.48, "the_bulk's_per_fOhm_m2": 2.02, "over_the_bulk's": 0.729, "over_the_bare_film's": 0.881, "quanta_with_the_chemical_potential_shifted_by_eV": {"-0.2": 35.9, "-0.1": 35.0, "+0.1": 34.0, "+0.2": 34.5}, "conductivity_over_the_bulk's_if_all_states_had_one_lifetime": 0.566}}, "density_of_states_at_the_chemical_potential_per_eV_and_atom_of_the_conductor": 0.881, "the_bulk's_density_of_states": 0.895, "mean_of_the_two_faces'_work_functions_eV": 6.46, "adsorption_energy_eV_per_atom": -2.36}, "RPBE": {"lengths_scaled_by": 1.0091, "ballistic_conductance_along": {"[10-1]": {"in_quanta_of_2e2_over_h_per_nm_of_width": 32.2, "per_area_of_the_cross_section_per_fOhm_m2": 1.39, "the_bulk's_per_fOhm_m2": 1.99, "over_the_bulk's": 0.697, "over_the_bare_film's": 0.821, "quanta_with_the_chemical_potential_shifted_by_eV": {"-0.2": 34.6, "-0.1": 33.5, "+0.1": 32.4, "+0.2": 32.8}, "conductivity_over_the_bulk's_if_all_states_had_one_lifetime": 0.517}, "[1-21]": {"in_quanta_of_2e2_over_h_per_nm_of_width": 33.4, "per_area_of_the_cross_section_per_fOhm_m2": 1.44, "the_bulk's_per_fOhm_m2": 1.98, "over_the_bulk's": 0.73, "over_the_bare_film's": 0.879, "quanta_with_the_chemical_potential_shifted_by_eV": {"-0.2": 36.0, "-0.1": 34.7, "+0.1": 34.1, "+0.2": 34.2}, "conductivity_over_the_bulk's_if_all_states_had_one_lifetime": 0.569}}, "density_of_states_at_the_chemical_potential_per_eV_and_atom_of_the_conductor": 0.949, "the_bulk's_density_of_states": 0.967, "mean_of_the_two_faces'_work_functions_eV": 6.27, "adsorption_energy_eV_per_atom": -2.13}, "PBEsol+SOC": {"lengths_scaled_by": 0.9951, "ballistic_conductance_along": {"[10-1]": {"in_quanta_of_2e2_over_h_per_nm_of_width": 30.5, "per_area_of_the_cross_section_per_fOhm_m2": 1.33, "the_bulk's_per_fOhm_m2": 1.94, "over_the_bulk's": 0.687, "over_the_bare_film's": 0.808, "quanta_with_the_chemical_potential_shifted_by_eV": {"-0.2": 31.6, "-0.1": 31.0, "+0.1": 30.1, "+0.2": 28.9}, "conductivity_over_the_bulk's_if_all_states_had_one_lifetime": 0.478}, "[1-21]": {"in_quanta_of_2e2_over_h_per_nm_of_width": 32.4, "per_area_of_the_cross_section_per_fOhm_m2": 1.42, "the_bulk's_per_fOhm_m2": 1.92, "over_the_bulk's": 0.739, "over_the_bare_film's": 0.892, "quanta_with_the_chemical_potential_shifted_by_eV": {"-0.2": 33.7, "-0.1": 33.3, "+0.1": 32.0, "+0.2": 30.8}, "conductivity_over_the_bulk's_if_all_states_had_one_lifetime": 0.559}}, "density_of_states_at_the_chemical_potential_per_eV_and_atom_of_the_conductor": 0.947, "the_bulk's_density_of_states": 0.91}}, "agreement_on_the_conductance_per_area": {"[10-1]": {"range_across_methods_as_percent_of_their_mean": 6, "it_is": "below the bulk's in every method"}, "[1-21]": {"range_across_methods_as_percent_of_their_mean": 4, "it_is": "below the bulk's in every method"}}, "inside_the_film": {"about": "In r²SCAN. The shares of the conductance along [10-1] weigh each state by its projections on the atoms' spheres, which favour d orbitals.", "layers": 8, "spacings_of_the_top_layers_in_the_bulk_and_here_A": [[2.224, 2.163], [2.224, 2.223], [2.224, 2.231]], "the_cover": {"atoms_per_nm2": 7.8, "height_over_the_conductor's_highest_atom_A": 1.93, "bonds_within_1.25_times_its_shortest_A": {"Ir": [1.93]}, "percent_of_the_conductance": 1.0}, "percent_of_the_conductance_by_layer_from_the_top": [["Ir2", 13.2], ["Ir2", 11.7], ["Ir2", 10.9], ["Ir2", 11.5], ["Ir2", 11.2], ["Ir2", 11.3], ["Ir2", 13.6], ["Ir2", 15.6]]}, "structure_in_r²SCAN": {"repeat_A": [[4.086, 2.3591, 0.0], [-1.362, 2.3591, 0.0]], "currents'_directions": {"[10-1]": [1.0, 0.0, 0.0], "[1-21]": [0.0, -1.0, 0.0]}, "atoms_A": [["Ir", 1.278, 0.747, 7.518], ["Ir", -0.084, -0.039, 9.693], ["Ir", 2.64, 1.533, 11.903], ["Ir", 1.276, 0.746, 14.138], ["Ir", -0.086, -0.04, 16.361], ["Ir", 2.635, 1.531, 18.575], ["Ir", 1.272, 0.744, 20.801], ["Ir", -0.083, -0.039, 23.004], ["Ir", 2.64, 3.106, 7.518], ["Ir", 1.276, 2.318, 9.694], ["Ir", 4.001, 3.892, 11.904], ["Ir", 2.639, 3.105, 14.133], ["Ir", 1.276, 2.319, 16.358], ["Ir", 3.994, 3.888, 18.607], ["Ir", 2.64, 3.106, 20.826], ["Ir", 1.278, 2.32, 22.949], ["F", 4.028, 2.335, 24.933]]}, "run_times": ["r²SCAN relaxation of a bulk crystal, in VASP, 2 runs (1 atoms): 13 to 29 s each on 16 vCPUs (AMD EPYC).", "r²SCAN bands of a bulk crystal, in VASP (1 atoms): 200 s on 16 vCPUs (AMD EPYC).", "PBEsol relaxation of a bulk crystal, in VASP, 2 runs (1 atoms): 6 to 26 s each on 16 vCPUs (AMD EPYC).", "PBEsol bands of a bulk crystal, in VASP (1 atoms): 95 s on 16 vCPUs (AMD EPYC).", "RPBE relaxation of a bulk crystal, in VASP, 2 runs (1 atoms): 7 to 15 s each on 16 vCPUs (AMD EPYC).", "RPBE bands of a bulk crystal, in VASP (1 atoms): 379 s on 16 vCPUs (AMD EPYC).", "PBEsol bands with spin–orbit coupling of a bulk crystal, in VASP (1 atoms): 740 s on 16 vCPUs (AMD EPYC).", "PBEsol relaxation of a film, in VASP, 10 runs (8 to 17 atoms): 114 to 1,622 s each on 16 vCPUs (AMD EPYC, Intel Xeon).", "r²SCAN relaxation of a film, in VASP, 3 runs (8 to 17 atoms): 187 to 3,861 s each on 16 vCPUs (AMD EPYC).", "r²SCAN single point of a film, in VASP, 7 runs (8 to 17 atoms): 377 to 8,893 s each on 16 vCPUs (AMD EPYC, Intel Xeon).", "r²SCAN bands of a film, in VASP, 2 runs (8 to 17 atoms): 415 to 3,309 s each on 16 vCPUs (AMD EPYC).", "r²SCAN single point of a bulk crystal, in VASP (1 atoms): 42 s on 16 vCPUs (AMD EPYC).", "PBEsol bands of a film, in VASP, 2 runs (8 to 17 atoms): 267 to 1,212 s each on 16 vCPUs (AMD EPYC).", "PBEsol single point of a bulk crystal, in VASP (1 atoms): 28 s on 16 vCPUs (Intel Xeon).", "RPBE bands of a film, in VASP, 2 runs (8 to 17 atoms): 321 to 1,453 s each on 16 vCPUs (AMD EPYC).", "RPBE single point of a bulk crystal, in VASP (1 atoms): 20 s on 16 vCPUs (Intel Xeon).", "PBEsol bands with spin–orbit coupling of a film, in VASP, 2 runs (8 to 17 atoms): 504 to 3,729 s each on 16 vCPUs (AMD EPYC).", "PBEsol relaxation of a film, in VASP, which ended unfinished, 3 runs (17 atoms): 3,195 to 5,188 s each on 16 vCPUs (AMD EPYC, Intel Xeon).", "r²SCAN relaxation of a molecule, in VASP, 2 runs (2 atoms): 22 to 31 s each on 16 vCPUs (AMD EPYC).", "r²SCAN single point of a molecule, in VASP (2 atoms): 42 s on 16 vCPUs (AMD EPYC).", "PBEsol single point of a film, in VASP (8 atoms): 113 s on 16 vCPUs (AMD EPYC).", "PBEsol relaxation of a molecule, in VASP, 2 runs (2 atoms): 6 to 47 s each on 16 vCPUs (AMD EPYC).", "PBEsol single point of a molecule, in VASP (2 atoms): 12 s on 16 vCPUs (AMD EPYC).", "RPBE single point of a film, in VASP (8 atoms): 153 s on 16 vCPUs (AMD EPYC).", "RPBE relaxation of a molecule, in VASP, 2 runs (2 atoms): 8 to 17 s each on 16 vCPUs (AMD EPYC).", "RPBE single point of a molecule, in VASP (2 atoms): 12 s on 16 vCPUs (AMD EPYC)."]}